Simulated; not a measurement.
{"formula": "La2IrPtZn4", "space_group": "Amm2", "property": "Mössbauer parameters", "of": {"nucleus": "193Ir"}, "method": {"name": "r²SCAN", "program": "dft", "known_error": "These runs use's own PAW data, which differ from the ground state's."}, "notes": ["Spin–orbit coupling is left out, which can move the gradients at and beside Ir and Pt. In our tests it moved some heavy elements' by next to nothing, and Bi's in Bi₂Se₃ by over half."], "values": {"sites": {"Ir": {"isomer_shift_mm_per_s": 1.18, "quadrupole_splitting_mm_per_s": 5.83, "Vzz_1e21_V_per_m2": 34.9, "asymmetry": 0.73, "Vzz_axis": "along c (towards a neighbouring La)"}}}, "structure": {"cell": {"a": 7.673, "b": 4.141, "c": 10.077}, "sites": [["La", "2a", 0, 0, 0], ["La", "2b", 0.5, 0, 0.1311], ["Ir", "2a", 0, 0, 0.2764], ["Pt", "2b", 0.5, 0, 0.8497], ["Zn", "4c", 0.1956, 0, 0.7185], ["Zn", "4c", 0.2982, 0, 0.4091]], "relaxed_in": "r²SCAN", "starting_structure": "a calculated one from the Open Quantum Materials Database"}, "ground_state": {"method": "r²SCAN", "program": "dft", "energy_above_hull_meV_per_atom": 15, "magnetic_order": "none"}, "notes_on_the_results": {"notes": ["The parameters are for atoms at rest. Velocities are for the γ ray of 73 keV. The splitting has the sign of eQVzz, for the ground level's tabulated quadrupole moment Q of +751 mb (Stone, IAEA, INDC(NDS)-0833, 2021).", "By Löwdin's projections in the DFT code, Ir's d orbitals hold 8.42 electrons, and dxy + dx²−y² − (dxz + dyz)/2 − dz² is +0.06, with z along the axis of Vzz. These counts move charge from anions to cations, so they compare only between sites with like neighbours, and to about 0.03 electron. A positive imbalance makes Vzz more positive, but uneven p orbitals, which aren't counted, often outweigh it.", "The isomer shift is against Ir metal, from the density at the nucleus by a straight line that is fitted to the measured shifts of 7 sites. So few sites make the known error itself unsure, and five of them are complex ions, which we calculated in salts of our own choice."]}, "run_times": {"this_property": ["r²SCAN single point with electric field gradients (8 atoms, 2,520 k-points): 4.4 min on 4 vCPUs (Intel Xeon).", "r²SCAN single point with electric field gradients on a coarser k-mesh as a check (8 atoms, 1,344 k-points): 67 s on 4 vCPUs (Intel Xeon).", "r²SCAN single point (8 atoms, 600 k-points): 55 s on 4 vCPUs (AMD EPYC).", "Together these used 26 vCPU-minutes."]}}